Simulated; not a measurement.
{"formula": "MgZnSe2", "space_group": "Pmn2_1", "property": "Seebeck coefficient against doping and temperature", "of": {"carriers": "electrons"}, "method": {"name": "Boltzmann equation at a constant relaxation time, on r²SCAN's bands with spin–orbit coupling and without rVV10", "program": "The DFT code and BoltzTraP2 26.3.1", "known_error": "In our only tests with gaps over 1 eV in r²SCAN, on three oxides and TiCoSb, whose gaps reach 2.2 eV, it fell short of all 14 measured coefficients, typically by a third. Our checks add no k-points between the lines that a note describes, so a value can occasionally be off by several times what they show, above all where many bands cross near an edge, as in a supercell."}, "notes": ["Each mass is that of one parabolic band with as many electrons and the same conductivity or Seebeck coefficient.", "The values without an axis are for grains of all orientations side by side.", "While one sign of carrier conducts, the coefficient depends on how the relaxation time changes with energy, and not on its length. The second set of values has scattering in proportion to the density of states, which in doped crystals missed measurements by more, nearly always falling short, and sometimes had the wrong sign.", "The highest power factor is sought among the dopings of 10¹⁷ to 10²¹ per cm³ that give the coefficient the carriers' own sign, and leave the Fermi level within 0.5 eV of the gap.", "Doping only moves the Fermi level in the static crystal's bands, which is crude at 10²¹ per cm³. Phonon drag and polarons are left out, and whether the crystal can be so doped or so heated isn't calculated.", "The remaining notes are on the crystal's structure and ground state.", "The gap in r²SCAN+rVV10 is typically 20 to 30% too narrow, by our tests."], "caution": "Some of these results are doubtful; see the notes after them.", "structure": {"cell": {"a": 4.08, "b": 8.203, "c": 5.783}, "sites": [["Mg", "2a", 0, 0.1315, 0], ["Zn", "2a", 0, 0.6188, 0.004], ["Se", "2a", 0, 0.3832, 0.264], ["Se", "2a", 0, 0.8679, 0.2374]], "relaxed_in": "r²SCAN+rVV10", "starting_structure": "a calculated one from the Alexandria database"}, "values": {"net_doping_per_cm3": [1e+18, 1e+19, 1e+20, 1e+21], "seebeck_coefficient_microvolt_per_K": {"300 K": [-273, -106, -28, null], "600 K": [-363, -178, -55, null], "900 K": [-418, -227, -81, null]}, "seebeck_coefficient_with_scattering_by_density_of_states_microvolt_per_K": {"300 K": [-227, -72, -10, null], "600 K": [-312, -131, -22, null], "900 K": [-362, -174, -36, null]}, "seebeck_coefficient_by_axis_microvolt_per_K": {"a": {"300 K": [-274, -107, -28, null], "600 K": [-364, -179, -56, null], "900 K": [-419, -229, -84, null]}, "b": {"300 K": [-273, -106, -27, null], "600 K": [-363, -177, -54, null], "900 K": [-417, -226, -80, null]}, "c": {"300 K": [-273, -106, -27, null], "600 K": [-363, -178, -54, null], "900 K": [-418, -227, -80, null]}}, "conductivity_over_relaxation_time_1e18_per_ohm_m_s": {"300 K": [0.15, 1.5, 12, null], "600 K": [0.14, 1.4, 11, null], "900 K": [0.14, 1.3, 11, null]}, "conductivity_over_relaxation_time_by_axis_1e18_per_ohm_m_s": {"a": {"300 K": [0.17, 1.6, 13, null], "600 K": [0.16, 1.5, 13, null], "900 K": [0.15, 1.5, 12, null]}, "b": {"300 K": [0.14, 1.4, 11, null], "600 K": [0.14, 1.3, 11, null], "900 K": [0.13, 1.2, 10, null]}, "c": {"300 K": [0.15, 1.4, 11, null], "600 K": [0.14, 1.4, 11, null], "900 K": [0.13, 1.3, 11, null]}}, "fermi_level_above_the_conduction_band_bottom_eV": {"300 K": [-0.01, 0.09, 0.38, null], "600 K": [-0.09, 0.06, 0.37, null], "900 K": [-0.18, 0.02, 0.35, null]}, "conductivity_mass_in_electron_masses": {"300 K": [0.18, 0.19, 0.24, null], "600 K": [0.2, 0.2, 0.25, null], "900 K": [0.21, 0.21, 0.25, null]}, "seebeck_mass_in_electron_masses": {"300 K": [0.18, 0.18, 0.2, null], "600 K": [0.18, 0.18, 0.2, null], "900 K": [0.19, 0.19, 0.2, null]}, "highest_power_factor_over_relaxation_time_1e10_W_per_m_K2_s": {"300 K": 1.7, "600 K": 4.6, "900 K": 8.3}, "doping_at_that_power_factor_per_cm3": {"300 K": 7e+18, "600 K": 2e+19, "900 K": 4e+19}, "seebeck_coefficient_at_that_power_factor_microvolt_per_K": {"300 K": -130, "600 K": -136, "900 K": -137}, "gap_of_these_bands_eV": 2.43}, "ground_state": {"method": "r²SCAN+rVV10", "program": "dft", "energy_above_hull_meV_per_atom": 25, "magnetic_order": "none"}, "notes_on_the_results": {"notes": ["The bands have a gap of 2.43 eV, against a gap of 2.54 eV without spin–orbit coupling.", "Within 0.3 eV of their bottom, the conduction bands have minima at Γ (one valley).", "The sums count the calculated bands' states within 1.2 eV of the band edges, with BoltzTraP2's limit on the Fermi function's argument (fd._FD_XMAX) set to 60. For the second set, our script finds the mean squared velocity at each energy in bins of 0.005 meV, on up to eight randomly shifted k-meshes.", "BoltzTraP2 interpolated the bands from 508 k-points that symmetry leaves distinct, and misses further points near the edges by about 1 meV. The crystal's lattice planes lie up to 8.2 Å apart, so each k-point near a band edge was put on a line of 12 across the zone, at right angles to those planes. As a check, the sums were repeated with lines of half as many, and with a Fourier series that is smoother from one line to the next, each time with other random shifts. That changes the given tables of Seebeck coefficients and conductivities by 1% or less, with a coefficient's size taken as at least 86 μV/K and at most 500.", "A null Seebeck coefficient at one doping is where the Fermi level would lie over 0.5 eV beyond the gap, which wasn't calculated."]}, "run_times": {"this_property": ["r²SCAN single point, 2 runs (8 atoms): 10 s (48 k-points) and 13 s (210 k-points) on 4 vCPUs.", "r²SCAN single point with band energies, 2 runs (8 atoms, 48 k-points): 6 s (bands at 4 k-points) and 13 s (bands at 87 k-points) on 4 vCPUs (AMD EPYC).", "r²SCAN+SOC single point with band energies, 3 runs (8 atoms, 48 k-points): from 30 s (bands at 48 k-points) to 32 s (bands at 85 k-points) on 16 vCPUs (AMD EPYC), summing to 93 s.", "r²SCAN+SOC single point with band energies, 3 runs (8 atoms, 48 k-points): from 27 s (bands at 4 k-points) to 6.1 min (bands at 153 k-points) on 4 vCPUs, summing to 9.1 min.", "BoltzTraP2, band interpolation and Boltzmann transport, 3 runs (8 atoms, 16 bands): from 30 s to 51 s (both of those: 508 irreducible k-points) on 4 vCPUs (AMD EPYC), summing to 2.2 min.", "BoltzTraP2, band interpolation and search for valleys (8 atoms, 16 bands, 209 irreducible k-points): 9 s on 4 vCPUs (AMD EPYC).", "Together these used 73 vCPU-minutes."]}}